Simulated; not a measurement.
{"formula": "MnF2", "space_group": "P4_2/mnm", "property": "a U for most anions' p and metals' d shells, and the gap", "method": {"name": "ACBN0, starting from the crystal as relaxed in r²SCAN+U (U = 1.7 eV on Mn)", "program": "Octopus 16.4; Quantum ESPRESSO 7.5", "run_in": "PBEsol+U by ACBN0", "as_run": ["Octopus calculated a U, less its J, for each shell below, from its own orbitals and occupations by ACBN0, self-consistently in PBEsol, starting from the ground state's magnetic order, without spin–orbit coupling and with no atom moved."], "by_quantity": ["band gap: PBEsol with ACBN0's U's"], "in_general": "ACBN0 gives most anions' p shells and most metals' filled or filling d shells a U, from their Hartree–Fock energy, self-consistently in PBEsol without spin–orbit coupling. Its orbitals aren't orthogonalised, which can change gaps by 1 eV. A magnet starts from its ground state's order, and its orbitals' states aren't searched. On 67 crystals, four magnetic, our tests missed measured gaps by 0.5 eV on average, and by up to 2.4. Octopus calculates the U's and the bands, and Quantum ESPRESSO checks the gap with the same U's. Our own scripts read the gaps from them."}, "notes": ["Octopus calculated a U, less its J, for each shell below, from its own orbitals and occupations by ACBN0, self-consistently in PBEsol, starting from the ground state's magnetic order, without spin–orbit coupling and with no atom moved.", "Hubbard U: Mn 3d 6.77 and F 2p 10.83 eV. No other shell gets one. A state counts towards a U by its share on that shell, so the U is smaller, often by half, where the shell's band mixes with another.", "The band edges were sought on the k-mesh, and at the ground state's own edges and nearest valleys."], "values": {"band_gap_by_ACBN0_in_eV": 5.69, "mean_U_of_the_most_electronegative_anion's_p_shell_by_ACBN0_in_eV": 10.8}, "structure": {"cell": {"a": 4.887, "c": 3.319}, "sites": [["Mn", "2a", 0, 0, 0], ["F", "4f", 0.3051, 0.3051, 0]], "relaxed_in": "r²SCAN+U (U = 1.7 eV on Mn)", "starting_structure": "a measured one from the Crystallography Open Database"}, "notes_on_the_results": {"notes": ["Band gap: those U's give 5.69 eV (Quantum ESPRESSO, which checks it, gives 5.68 eV). In plain PBEsol, on the same structure, the gap is 2.14 eV.", "Moments in those shells, with the ground state's in atomic spheres after them: Mn 3d 4.73 (4.26) μB."]}, "run_times": {"this_calculation": ["Octopus, PBEsol ACBN0 self-consistent DFT+U ground state with a second run without U (6 atoms, 4×4×4 k-mesh, 20×30×30 real-space grid, spin-polarised): 5.8 min on 16 vCPUs (AMD EPYC)."]}}